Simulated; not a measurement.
{"formula": "MgCdTe2", "space_group": "Cm", "property": "Bader charges", "method": {"name": "r²SCAN+rVV10, with Bader's analysis of the density", "program": "our DFT code", "known_error": "In our tests on over 100 crystals, our DFT code's and VASP's mean charges of an element differed by 0.01 e in the median, and by about 0.3 e at most, in perchlorates, where our DFT code's match a calculation with all the electrons."}, "notes": ["Sites are numbered by element in the order of the structure's list, and are given only where an element's atoms differ by 0.05 e or more.", "A Bader charge is not an oxidation state: in a salt it's usually smaller, and in an alloy it also counts how the atoms share the space.", "Our own script averages the atoms' charges, and gives any maximum of the density on a bond between two like atoms of a non-metal or metalloid to those atoms.", "The values leave out spin–orbit coupling.", "The remaining notes are on the crystal's structure and ground state.", "The gap in r²SCAN+rVV10 is typically 20 to 30% too narrow, by our tests.", "With spin–orbit coupling a gap in r²SCAN+rVV10 is usually too narrow, so it needn't be nearer the real one than the gap without."], "values": {"mean_charges_e": {"Mg": 1.6, "Cd": 0.62, "Te": -1.11}, "charges_of_unlike_sites_e": {"Te1": -1.11, "Te2": -0.86, "Te3": -1.11, "Te4": -1.35}, "mean_basin_volumes_Å3": {"Mg": 7.6, "Cd": 24.5, "Te": 51.9}}, "structure": {"cell": {"a": 15.197, "b": 4.586, "c": 7.92, "beta": 100.07}, "sites": [["Mg", "2a", 0, 0, 0], ["Mg", "2a", 0.2507, 0, 0.7508], ["Cd", "2a", 0.5011, 0, 0.5003], ["Cd", "2a", 0.7504, 0, 0.2471], ["Te", "2a", 0.065, 0, 0.6922], ["Te", "2a", 0.3123, 0, 0.4398], ["Te", "2a", 0.5613, 0, 0.1826], ["Te", "2a", 0.814, 0, 0.9322]], "relaxed_in": "r²SCAN+rVV10", "starting_structure": "a calculated one from the Alexandria database"}, "ground_state": {"method": "r²SCAN+rVV10", "program": "our DFT code", "energy_above_hull_meV_per_atom": 2, "magnetic_order": "none"}, "run_times": {"this_property": ["Our DFT code, r²SCAN+rVV10 single point with Bader charges (8 atoms, 128 k-points): 30 s on 4 vCPUs (AMD EPYC)."]}}